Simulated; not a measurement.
{"formula": "Ba2MgHfSe5", "space_group": "Cmc2_1", "property": "relaxed structure and formation energy", "method": {"name": "r²SCAN+rVV10", "program": "dft"}, "notes": ["A learned potential took the relaxation's first steps, and DFT finished it. No distortion of lower symmetry was looked for, except any that an order of spins or orbitals brings, so the crystal may be unstable against one.", "The values with spin–orbit coupling rest on a further run, with no atom moved. All the others leave it out.", "The hull is built from a list of measured and predicted phases of these elements, in the same method. Most of those were relaxed by a learned potential and then loosely by DFT, which in a few left the potential's cell as it was.", "In our tests the cohesive energies of 22 transition metals missed by 0.4 eV per atom on average, and a compound carries its elements' errors in proportion.", "A label such as Ba1 counts that element's sites, in the structure's order.", "The formation energy is relative to bcc Ba, hcp Mg, hcp Hf and trigonal Se.", "Our list of phases has no other structure of this formula, so none was compared.", "The gap in r²SCAN+rVV10 is typically 20 to 30% too narrow, by our tests.", "With spin–orbit coupling a gap in r²SCAN+rVV10 is usually too narrow, so it needn't be nearer the real one than the gap without."], "caution": "Some of these results are doubtful; see the notes after them.", "values": {"formation_energy_eV_per_atom": -1.902, "energy_above_hull_meV_per_atom": 45, "cohesive_energy_eV_per_atom": 4.84, "band_gap_eV": 1.17, "gap_is_direct": false, "least_direct_gap_eV": 1.25, "density_g_per_cm3": 5.69, "volume_Å3_per_atom": 28.28, "magnetic_order": "none", "formation_energy_with_spin_orbit_eV_per_atom": -1.9, "band_gap_with_spin_orbit_eV": 1.06, "least_direct_gap_with_spin_orbit_eV": 1.14, "dimensions_of_bonding": 3, "is_polar": true, "nearest_neighbours_Å": {"Mg–Se": 2.48, "Hf–Se": 2.59, "Ba–Se": 3.16}, "neighbours": {"Ba1": "8 Se at 3.18 to 3.70 Å", "Ba2": "8 Se at 3.16 to 3.56 Å", "Mg": "4 Se (1 at 2.48, 2 at 2.53 and 1 at 2.69 Å) [MgSe₄, with angles of 97, 111 and 122°]", "Hf": "6 Se at 2.59 to 2.78 Å [HfSe₆ octahedron, angles 82 to 99°]", "Se1": "2 Mg at 2.53 Å, 1 Hf at 2.74 Å and 2 Ba at 3.56 and 3.63 Å", "Se2": "2 Hf at 2.73 Å (99° apart) and 3 Ba (1 at 3.25 and 2 at 3.36 Å)", "Se3": "1 Mg at 2.69 Å, 2 Hf at 2.78 Å and 3 Ba (1 at 3.37 and 2 at 3.70 Å)", "Se4": "1 Hf at 2.59 Å and 4 Ba (2 at 3.29 and 2 at 3.32 Å)", "Se5": "1 Mg at 2.48 Å and 4 Ba (2 at 3.16 and 2 at 3.18 Å)"}, "shortest_distances_of_other_pairs_Å": {"Mg–Hf": 3.65}, "lowest_mixture_of_other_formulas": [{"formula": "Ba4HfSe6", "space_group": "R-3c", "share_of_atoms": 0.407, "formation_energy_eV_per_atom": -2.208, "structure_is_from": "our own calculations"}, {"formula": "BaHfSe3", "space_group": "Pnma", "share_of_atoms": 0.37, "formation_energy_eV_per_atom": -1.942, "structure_is_from": "our own calculations"}, {"formula": "MgSe", "space_group": "Fm-3m", "share_of_atoms": 0.222, "formation_energy_eV_per_atom": -1.473, "structure_is_from": "the Materials Project"}], "energy_above_that_mixture_meV_per_atom": 45}, "structure": {"cell": {"a": 4.162, "b": 18.431, "c": 13.273}, "sites": [["Ba", "4a", 0, 0.1082, 0], ["Ba", "4a", 0, 0.1298, 0.3763], ["Mg", "4a", 0, 0.443, 0.2364], ["Hf", "4a", 0, 0.2113, 0.6659], ["Se", "4a", 0, 0.0653, 0.629], ["Se", "4a", 0, 0.2828, 0.0333], ["Se", "4a", 0, 0.3051, 0.3032], ["Se", "4a", 0, 0.3513, 0.6833], ["Se", "4a", 0, 0.4979, 0.9041]], "relaxed_in": "r²SCAN+rVV10", "before_relaxation": {"source": "a calculated one from the Alexandria database", "space_group": "Cmc2_1", "cell": {"a": 4.208, "b": 18.732, "c": 13.47}, "sites": [["Ba", "4a", 0, 0.108, 0], ["Ba", "4a", 0, 0.1285, 0.3748], ["Mg", "4a", 0, 0.4393, 0.2346], ["Hf", "4a", 0, 0.2125, 0.6634], ["Se", "4a", 0, 0.0679, 0.6272], ["Se", "4a", 0, 0.282, 0.0318], ["Se", "4a", 0, 0.303, 0.2991], ["Se", "4a", 0, 0.351, 0.6817], ["Se", "4a", 0, 0.4997, 0.9005]]}}, "notes_on_the_results": {"notes": ["Through its 8 Se, Ba1 shares faces with 3 Ba, edges with 3 Ba, 2 Mg and 3 Hf, and corners with 4 Ba, 2 Mg and 3 Hf. Through its 8 Se, Ba2 shares faces with 3 Ba and 1 Hf, edges with 3 Ba and 2 Hf, and corners with 4 Ba, 5 Mg and 2 Hf. Through its 4 Se, Mg shares edges with 2 Ba and 2 Hf, and corners with 7 Ba and 2 Mg (Mg–Se–Mg 111°). Through its 6 Se, Hf shares a face with 1 Ba, edges with 5 Ba, 2 Mg and 2 Hf, and corners with 5 Ba.", "No moments survive from a start with parallel spins.", "The band gap is indirect, from Γ to the zone-boundary point k = (0, 1, 0). The least direct gap lies at Γ. Here k is in the reciprocal axes of the conventional cell.", "Its band edges weren't searched for again with spin–orbit coupling, so its gap with that may be too wide."], "on_the_method": {"known_error": "On compounds with a large volume per atom in our tests, it missed measured formation enthalpies by 0.06 eV per atom and volumes by 1.7% on average. Its competing phases and elements may have used any of our builds. Put on one zero, their energies agreed within 0.13 meV per atom in nine of ten, but about one magnetic run in fifty ended in another state."}}, "run_times": {"relaxation_and_ground_state": ["The learned potential PET-MAD, first guess at the structure, which DFT may not use (18 atoms): 14 s on 4 vCPUs (AMD EPYC).", "r²SCAN+rVV10 single point, 2 runs (18 atoms, 20 k-points): 25 s and 48 s (spin-polarised) on 4 vCPUs (AMD EPYC).", "r²SCAN+rVV10 single point (18 atoms, 80 k-points): 17 s on 16 vCPUs (AMD EPYC).", "r²SCAN+rVV10 relaxation (18 atoms, 20 k-points, 7 steps): 18 s on 16 vCPUs (AMD EPYC).", "r²SCAN+rVV10 single point with band energies (18 atoms, 20 k-points, bands at 48 k-points): 16 s on 16 vCPUs (AMD EPYC).", "r²SCAN+rVV10 single point with band energies (18 atoms, 20 k-points, bands at 8 k-points): 29 s on 4 vCPUs (AMD EPYC).", "r²SCAN+rVV10+SOC single point with band energies (18 atoms, 20 k-points, bands at 10 k-points): 36 s on 16 vCPUs (AMD EPYC).", "Together these used 31 vCPU-minutes."]}}